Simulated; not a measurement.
{"formula": "Nb3Al", "space_group": "Pm-3n", "property": "surface energy and work function", "of": {"face": "(1 1 0)", "terminations": ["Al, with Nb at 0.92 Å beneath it as cut", "Nb, with Nb at 0.92 Å and Nb at 1.83 Å beneath it as cut"]}, "method": {"name": "r²SCAN on a slab", "program": "dft", "known_error": "In our r²SCAN tests, work functions were 0.2 eV too low on average and up to 0.7 (37 faces of 16 crystals), and five elements' mean surface energies within 21% of measurement; compounds' are untested."}, "notes": ["The surface stress is rough: in our test on one face of a metal, it went from 0.8 to 1.9 N/m with the mesh and the thickness.", "The slab's two sides differ, so its energy and stress are their means, and any pair of numbers is in the order of the terminations.", "The slab is bare and stoichiometric. A learned potential (PET-OMat) chose its cut and starting positions, from which r²SCAN relaxed it, with its middle held. A reconstruction may have been missed, and no other thickness was tried."], "structure": {"cell": {"a": 5.184}, "sites": [["Nb", "6c", 0.25, 0, 0.5], ["Al", "2a", 0, 0, 0]], "relaxed_in": "r²SCAN", "starting_structure": "a calculated one from the Materials Project", "slab": {"atoms": 24, "thickness_A": 11.0, "surface_cell": {"a": 5.18, "b": 7.33, "gamma": 90.0}}}, "values": {"mean_surface_energy_J_per_m2": 2.3, "work_function_eV": [4.63, 3.69], "mean_tensile_surface_stress_averaged_over_directions_N_per_m": 2.3, "outer_atoms_move_out_from_slab_middle_A": [{"Al": -0.19}, {"Nb": -0.16}]}, "ground_state": {"method": "r²SCAN", "program": "dft", "energy_above_hull_meV_per_atom": 37, "magnetic_order": "none"}, "notes_on_the_results": {"notes": ["The cut breaks 31.6 Nb–Al (2.90 Å) and 26.3 Nb–Nb (2.59 to 3.17 Å) bonds per nm², for the two new faces together.", "Another cut of this face gives 2.4 J/m²."]}, "run_times": {"this_property": ["The learned potential PET-OMat, first guess at the structure, which DFT may not use (8 atoms): 9 s on 4 vCPUs (AMD EPYC).", "The learned potential PET-OMat, screening and relaxations of candidate slabs, 4 runs (at most 112 atoms): from 45 s (1 face) to 2.3 min (8 faces) on 16 vCPUs (AMD EPYC), summing to 4.7 min.", "r²SCAN relaxation in a fixed cell, 7 runs (cell with vacuum): from 67 s (32 atoms, 25 k-points, 4 steps) to 12 min (64 atoms, 15 k-points, 7 steps) on 16 vCPUs, summing to 40 min.", "r²SCAN single point, 11 runs: from 11 s (16 atoms, 832 k-points) to 4.5 min (64 atoms, 40 k-points, cell with vacuum) on 16 vCPUs, summing to 14 min.", "r²SCAN single point, 3 runs (8 atoms): from 15 s (1,573 k-points) to 42 s (1,584 k-points) on 4 vCPUs (AMD EPYC), summing to 97 s.", "Together these used 16 vCPU-hours.", "These runs were for 7 cuts of its faces together."]}}